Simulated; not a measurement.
{"formula": "HfHCl3", "space_group": "Ima2", "property": "band gap", "method": {"name": "HSE06, without phonons or spin–orbit coupling, but for the values that name the coupling", "program": "dft", "known_error": "In our tests on ten ionic halides to which it gave 4 to 6 eV, HSE06 was 1.1 to 2.6 eV narrower than the measured band gap."}, "notes": ["HSE06's band edges were sought on its k-mesh, at points where the ground state's bands lie at or near their edges, and where its own levels pointed to a narrower gap. So a place that symmetry doesn't fix is usually taken from those bands, and is only rough.", "The change that spin–orbit coupling makes to the gap is from HSE06 made self-consistent with it.", "Coordinates of k are in the reciprocal axes of the conventional cell."], "values": {"band_gap_eV": 4.93, "gap_type": "indirect", "valence_top_at": "near k = (0.45, 0.05, 0.45)", "conduction_bottom_at": "zone-boundary point k = (0, 1, 0)", "least_direct_gap_eV": 5.2, "least_direct_gap_at": "near k = (0.21, 1, 0)", "band_gap_with_spin_orbit_eV": 4.9, "least_direct_gap_with_spin_orbit_eV": 5.17}, "structure": {"cell": {"a": 7.819, "b": 12.402, "c": 6.624}, "sites": [["Hf", "4b", 0.25, 0.2084, 0], ["H", "4b", 0.25, 0.1867, 0.2938], ["Cl", "4b", 0.25, 0.1107, 0.659], ["Cl", "8c", 0.0256, 0.6431, 0.5513]], "relaxed_in": "r²SCAN+rVV10", "starting_structure": "a calculated one from the Alexandria database"}, "ground_state": {"method": "r²SCAN+rVV10", "program": "dft", "energy_above_hull_meV_per_atom": 130, "band_gap_eV": 4.08, "band_gap_with_spin_orbit_eV": 4.05, "magnetic_order": "none"}, "run_times": {"this_property": ["HSE06 single point with band energies, 2 runs (10 atoms, 16 k-points): 45 s (bands at 3 k-points) and 45 s (bands at 2 k-points) on 16 vCPUs (Intel Xeon).", "HSE06+SOC single point with band energies (10 atoms, 16 k-points, bands at 2 k-points): 3.1 min on 16 vCPUs (Intel Xeon).", "Together these used 74 vCPU-minutes."]}}